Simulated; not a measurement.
{"formula": "Zn2GaCr3Se8", "space_group": "R-3m", "property": "magnetic ground state among collinear orders", "method": {"name": "r²SCAN", "program": "dft", "known_error": "On insulators without a U in our tests, it told rightly whether a magnet has a net moment or is an antiferromagnet in 124 of 135, missed measured ordered moments by 0.4 μB on average, and gave an order to 9 of 22 that really have none. Its competing phases and elements may have used one too. Put on one zero, their energies agreed within 0.13 meV per atom in nine of ten, but about one magnetic run in fifty ended in another state."}, "notes": ["The moments are spins alone, and a site's is that within a sphere whose radius is about 0.4 of its atom's shortest bond.", "A label such as Se1 counts that element's sites, in the structure's order."], "caution": "Some of these results are doubtful; see the notes after them.", "values": {"magnetic_order": "antiferromagnetic", "kind_of_order_is_decided_in_this_method": true, "net_moment_μB_per_formula_unit": 0.0, "site_moments_μB": {"Cr": [2.9, -2.9], "Se1": [0.09, -0.09], "Se2": [0.07, -0.07]}, "list_of_orders": [{"order": "the ground state's order (spins opposed in none of the Cr–Cr pairs at 3.74 Å and half at 6.48 Å)", "energy_meV_per_magnetic_atom": -11.6}, {"order": "parallel spins", "energy_meV_per_magnetic_atom": 0}, {"order": "spins opposed in 1/3 of the Cr–Cr pairs at 3.74 Å and half at 6.48 Å", "energy_meV_per_magnetic_atom": 7.9}, {"order": "spins opposed in 2/3 of the Cr–Cr pairs at 3.74 Å and half at 6.48 Å", "energy_meV_per_magnetic_atom": 21}]}, "structure": {"cell": {"a": 7.477, "c": 18.322}, "sites": [["Zn", "6c", 0, 0, 0.376], ["Ga", "3a", 0, 0, 0], ["Cr", "9d", 0.5, 0, 0.5], ["Se", "6c", 0, 0, 0.2411], ["Se", "18h", 0.1551, 0.8449, 0.0879]], "relaxed_in": "r²SCAN", "starting_structure": "a calculated one from the Materials Project"}, "ground_state": {"method": "r²SCAN", "program": "dft", "energy_above_hull_meV_per_atom": 34}, "notes_on_the_results": {"notes": ["By their coarse meshes of k-points, the list's energies can be several meV off.", "Spins are parallel out to 3.74 Å, and opposed in half of the Cr–Cr pairs at 6.48 Å and in half at 7.48 Å. The spins form alternating (001) layers, 6.1 Å apart.", "This is the lowest state found from eight collinear starts. The list's distances and energies, per Cr, are from rougher runs with fewer k-points, on the structure relaxed from parallel spins. With the full k-points, and relaxed only where that promised a gain, this state lies 11.5 meV per Cr below parallel spins. Relaxing this order promised next to no gain, so its structure is the one to which the parallel start relaxed. The list leaves out further states, from +22 up.", "Without a U, the gap in r²SCAN of a compound with moments on an open d shell can be several times too narrow."]}}